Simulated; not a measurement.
{"formula": "KSi", "space_group": "I4_1/acd", "property": "spin–orbit splittings at the band edges", "method": {"name": "r²SCAN with spin–orbit coupling", "program": "dft", "known_error": "In our tests on 11 semiconductors with no atom heavier than tellurium, r²SCAN's split-off energies were typically 5% under the measured ones (in Carrier and Wei, arXiv:cond-mat/0403409), while its gaps are usually too narrow, and its spin splittings have had only one test against measurement (Sakano et al., arXiv:1205.3005)."}, "notes": ["The bands, and so the gap, were made self-consistent with spin–orbit coupling, with no atom moved.", "The crystal has an inversion, which with time reversal keeps every level twofold, so no band's spins are split.", "Coordinates of k are in the reciprocal axes of the conventional cell.", "The remaining notes are on the crystal's structure and ground state.", "A real form can lie above another if it is made at high pressure or temperature. DFT can also misrank two forms, as r²SCAN puts rutile above anatase, and hcp Co above bcc.", "The gap in r²SCAN is typically 20 to 30% too narrow, by our tests."], "caution": "The crystal's structure or ground state is in some doubt; see the notes after the results.", "values": {"r²SCAN_gap_without_the_coupling_eV": 1.53, "r²SCAN_gap_with_the_coupling_eV": 1.53, "valence_top_at": "Γ", "conduction_bottom_at": "near k = (0.48, 0.48, 0)", "valence_spin_splitting_meV": 0, "valence_spin_splitting_coefficient_α_eV_Å": 0, "conduction_spin_splitting_meV": 0, "conduction_spin_splitting_coefficient_α_eV_Å": 0}, "structure": {"origin_choice": 2, "cell": {"a": 10.585, "c": 17.207}, "sites": [["K", "16e", 0.1427, 0, 0.25], ["K", "16f", 0.1221, 0.3721, 0.125], ["Si", "32g", 0.0614, 0.1531, 0.4242]], "relaxed_in": "r²SCAN", "starting_structure": "a calculated one from the Materials Project"}, "ground_state": {"method": "r²SCAN", "program": "dft", "energy_above_hull_meV_per_atom": 15, "magnetic_order": "none"}, "notes_on_the_results": {"notes": ["Without the coupling, neither edge is a threefold level that lies clear of the other bands, so no split-off energy is given.", "The remaining notes are on the crystal's structure and ground state.", "The crystal lies 15 meV per atom above another structure of this formula, a measured one (COD 8102921) in space group P-43n."]}, "run_times": {"this_property": ["r²SCAN+SOC single point with band energies (32 atoms, 16 k-points, with a search for the band edges over many further k-points): 33 s on 16 vCPUs (AMD EPYC)."]}}